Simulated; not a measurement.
{"formula": "Zn4B6O12S", "space_group": "I-43m", "property": "infrared spectrum", "method": {"name": "r²SCAN, from the harmonic vibrations at Γ and the Born charges", "program": "dft", "known_error": "In our tests of r²SCAN on 200 measured infrared and Raman lines of 41 crystals, half of the frequencies were within 1.6% and nine in ten within 7%, soft ones worst, but no intensity was compared with a measurement."}, "notes": ["By symmetry, the optical modes are 3A1 + 5E, seen in Raman spectra alone; 10T2, seen in both Raman and infrared spectra; and 2A2 + 7T1, seen in neither.", "Only a few kinds of bond are examined in naming a mode's motion, so it may also stretch others.", "The lines are at their harmonic, transverse frequencies. Stability away from Γ wasn't calculated. Intensities are areas, averaged over directions and for a mole of the formula as it's written. A relative one has the largest as 100, and is null where symmetry forbids the line. Only the main shares of the kinetic energy are given.", "The remaining notes are on the crystal's structure and ground state.", "The gap in r²SCAN is typically 20 to 30% too narrow, by our tests."], "values": {"infrared_active_lines": 10, "strongest_line_cm-1": 882, "its_intensity_km_per_mol": 12794, "total_intensity_km_per_mol": 20296, "highest_polar_longitudinal_frequency_cm-1": 1150, "lines": [{"frequency_cm-1": 144, "symmetry": "T1", "relative_intensity": null, "raman_active": false, "kinetic_energy": "Zn 81%, O 15%"}, {"frequency_cm-1": 146, "symmetry": "T2", "relative_intensity": 0, "raman_active": true, "kinetic_energy": "Zn 81%"}, {"frequency_cm-1": 186, "symmetry": "E", "relative_intensity": null, "raman_active": true, "kinetic_energy": "Zn 98%"}, {"frequency_cm-1": 186, "symmetry": "T2", "relative_intensity": 6, "raman_active": true, "kinetic_energy": "O 68%, Zn 25%"}, {"frequency_cm-1": 217, "symmetry": "A1", "relative_intensity": null, "raman_active": true, "kinetic_energy": "Zn 94%"}, {"frequency_cm-1": 275, "symmetry": "T2", "relative_intensity": 2, "raman_active": true, "kinetic_energy": "O 72%, Zn 19%"}, {"frequency_cm-1": 293, "symmetry": "T1", "relative_intensity": null, "raman_active": false, "kinetic_energy": "O 83%"}, {"frequency_cm-1": 349, "symmetry": "T2", "relative_intensity": 3, "raman_active": true, "kinetic_energy": "S 79%, Zn 18%"}, {"frequency_cm-1": 397, "symmetry": "A1", "relative_intensity": null, "raman_active": true, "kinetic_energy": "O 96%"}, {"frequency_cm-1": 408, "symmetry": "E", "relative_intensity": null, "raman_active": true, "kinetic_energy": "O 91%"}, {"frequency_cm-1": 419, "symmetry": "A2", "relative_intensity": null, "raman_active": false, "kinetic_energy": "O 56%, B 44%"}, {"frequency_cm-1": 451, "symmetry": "T1", "relative_intensity": null, "raman_active": false, "kinetic_energy": "O 75%, B 19%"}, {"frequency_cm-1": 457, "symmetry": "T2", "relative_intensity": 0, "raman_active": true, "kinetic_energy": "O 86%"}, {"frequency_cm-1": 635, "symmetry": "T2", "relative_intensity": 3, "raman_active": true, "kinetic_energy": "O 78%, B 20%"}, {"frequency_cm-1": 665, "symmetry": "T1", "relative_intensity": null, "raman_active": false, "kinetic_energy": "O 55%, B 44%"}, {"frequency_cm-1": 705, "symmetry": "A1", "relative_intensity": null, "raman_active": true, "kinetic_energy": "O 98%"}, {"frequency_cm-1": 706, "symmetry": "T2", "relative_intensity": 18, "raman_active": true, "kinetic_energy": "O 69%, B 30%"}, {"frequency_cm-1": 711, "symmetry": "E", "relative_intensity": null, "raman_active": true, "kinetic_energy": "O 98%"}, {"frequency_cm-1": 790, "symmetry": "T1", "relative_intensity": null, "raman_active": false, "kinetic_energy": "O 66%, B 34%"}, {"frequency_cm-1": 821, "symmetry": "E", "relative_intensity": null, "raman_active": true, "kinetic_energy": "O 53%, B 47%"}, {"frequency_cm-1": 861, "symmetry": "A2", "relative_intensity": null, "raman_active": false, "kinetic_energy": "B 56%, O 44%", "motion": "stretches B–O"}, {"frequency_cm-1": 882, "symmetry": "T2", "relative_intensity": 100, "raman_active": true, "kinetic_energy": "O 51%, B 49%", "motion": "stretches B–O"}, {"frequency_cm-1": 897, "symmetry": "T1", "relative_intensity": null, "raman_active": false, "kinetic_energy": "O 52%, B 48%", "motion": "stretches B–O"}, {"frequency_cm-1": 1013, "symmetry": "T2", "relative_intensity": 2, "raman_active": true, "kinetic_energy": "B 84%, O 15%", "motion": "stretches B–O"}, {"frequency_cm-1": 1049, "symmetry": "T2", "relative_intensity": 25, "raman_active": true, "kinetic_energy": "B 81%, O 19%", "motion": "stretches B–O"}, {"frequency_cm-1": 1072, "symmetry": "T1", "relative_intensity": null, "raman_active": false, "kinetic_energy": "O 53%, B 46%", "motion": "stretches B–O"}, {"frequency_cm-1": 1077, "symmetry": "E", "relative_intensity": null, "raman_active": true, "kinetic_energy": "O 56%, B 44%", "motion": "stretches B–O"}]}, "structure": {"cell": {"a": 7.622}, "sites": [["Zn", "8c", 0.1711, 0.1711, 0.1711], ["B", "12d", 0.25, 0.5, 0], ["O", "24g", 0.1429, 0.1429, 0.425], ["S", "2a", 0, 0, 0]], "relaxed_in": "r²SCAN", "starting_structure": "a measured one from the Crystallography Open Database"}, "ground_state": {"method": "r²SCAN", "program": "dft", "energy_above_hull_meV_per_atom": 0, "magnetic_order": "none"}, "notes_on_the_results": {"notes": ["The Born charges, as means over directions and each element's atoms, are 2.07 for Zn, 2.59 for B, −1.88 for O and −1.20 for S. A line's dipole needn't follow from the mean Born charges, since their principal values run from −2.60 to −1.19 for O. A flat surface's strongest phonon polariton, at which the permittivity is −1, lies at 1114 cm⁻¹."]}, "run_times": {"this_property": ["r²SCAN DFPT Γ-point phonons, permittivity and Born charges with their ground state (23 atoms, 4×4×4 k-mesh, further k-points of its own for the field's response): 47 s on 16 vCPUs (AMD EPYC)."]}}